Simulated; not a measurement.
{"formula": "CaPa2Se6", "space_group": "C2/m", "property": "relaxed structure and formation energy", "method": {"name": "r²SCAN+rVV10", "program": "dft", "known_error": "On compounds of Pa to Cm in our tests, with or without rVV10, it missed over 50 measured formation enthalpies by 0.07 to 0.08 eV per atom and 147 volumes by 2.2% on average. Its competing phases and elements may have used any of our builds. Put on one zero, their energies agreed within 0.13 meV per atom in nine of ten, but about one magnetic run in fifty ended in another state."}, "notes": ["The values with spin–orbit coupling rest on a further run, with no atom moved. All the others leave it out. With Pa to Cm we haven't tested the coupling's effect on the formation energy against measurement, and it can differ much between functionals and between programs.", "The hull is built from a list of measured and predicted phases of these elements, in the same method. Most of those were relaxed by a learned potential and then loosely by DFT, which in a few left the potential's cell as it was.", "In our tests the cohesive energies of Th to Cm missed by up to 1 eV per atom.", "A label such as Se1 counts that element's sites, in the structure's order.", "The formation energy is relative to fcc Ca, tetragonal Pa and trigonal Se.", "Few compounds of Pa have been made, so a missing competing phase is likelier than usual.", "Protactinium has no stable isotope, so this crystal is radioactive.", "The gap in r²SCAN+rVV10 is typically 20 to 30% too narrow, by our tests.", "With spin–orbit coupling a gap in r²SCAN+rVV10 is usually too narrow, so it needn't be nearer the real one than the gap without."], "values": {"formation_energy_eV_per_atom": -1.622, "energy_above_hull_meV_per_atom": 61, "cohesive_energy_eV_per_atom": 5.19, "band_gap_eV": 1.63, "gap_is_direct": false, "least_direct_gap_eV": 1.67, "density_g_per_cm3": 5.49, "volume_Å3_per_atom": 32.78, "magnetic_order": "none", "formation_energy_with_spin_orbit_eV_per_atom": -1.64, "band_gap_with_spin_orbit_eV": 1.49, "least_direct_gap_with_spin_orbit_eV": 1.49, "dimensions_of_bonding": 3, "is_polar": false, "nearest_neighbours_Å": {"Pa–Se": 2.75, "Ca–Se": 2.93}, "neighbours": {"Ca": "6 Se (2 at 2.93 and 4 at 2.94 Å) [CaSe₆ octahedron, angles 83 to 97°]", "Pa": "6 Se (2 at 2.75, 2 at 2.77 and 2 at 2.78 Å) [PaSe₆ octahedron, angles 83 to 95°]", "Se1": "2 Pa at 2.78 Å and 1 Ca at 2.93 Å", "Se2": "2 Pa at 2.75 and 2.77 Å and 1 Ca at 2.94 Å"}, "lowest_mixture_of_other_formulas": [{"formula": "Pa2Se5", "space_group": "C2/c", "share_of_atoms": 0.778, "formation_energy_eV_per_atom": -1.496, "structure_is_from": "Alexandria"}, {"formula": "CaSe", "space_group": "Fm-3m", "share_of_atoms": 0.222, "formation_energy_eV_per_atom": -2.337, "structure_is_from": "the Materials Project"}], "energy_above_that_mixture_meV_per_atom": 61}, "structure": {"cell": {"a": 7.251, "b": 12.308, "c": 7.287, "beta": 114.87}, "sites": [["Ca", "2a", 0, 0, 0], ["Pa", "4h", 0, 0.1684, 0.5], ["Se", "4i", 0.2254, 0, 0.7467], ["Se", "8j", 0.2224, 0.1782, 0.2711]], "relaxed_in": "r²SCAN+rVV10", "before_relaxation": {"source": "a calculated one from the Alexandria database", "space_group": "C2/m", "cell": {"a": 7.453, "b": 12.323, "c": 7.47, "beta": 115.26}, "sites": [["Ca", "2a", 0, 0, 0], ["Pa", "4h", 0, 0.1701, 0.5], ["Se", "4i", 0.2143, 0, 0.7451], ["Se", "8j", 0.2179, 0.1791, 0.2763]]}}, "notes_on_the_results": {"notes": ["DFT reaches this structure both by itself and after a learned potential has taken the relaxation's first steps. No distortion of lower symmetry was looked for, except any that an order of spins or orbitals brings, so the crystal may be unstable against one.", "Through its 6 Se, Ca shares edges with 4 Pa, and corners with 4 Pa. Through its 6 Se, Pa shares edges with 2 Ca and 3 Pa, and corners with 2 Ca.", "Another structure of this formula, one built by analogy with a form of InPa₂Se₆, in space group C2/m too but with its atoms arranged differently, lies 51 meV per atom below the crystal. That structure has a formation energy of −1.673 eV per atom and 26.1 Å³ per atom, and is listed with 9 atoms in its primitive cell. On its own mesh of k-points, that structure's gap is 0.3 eV in r²SCAN+rVV10 (a full calculation, which looks between those k-points, may find it up to 1 eV narrower, or closed).", "No moments survive from a start with parallel spins.", "The band gap is indirect, from a point near k = (0.01, 0.23, 0) to the zone-boundary point k = (0, 0, 0.5). The least direct gap lies at a point near k = (0.01, 0.23, 0). Here k is in the reciprocal axes of the conventional cell."]}, "run_times": {"relaxation_and_ground_state": ["The learned potential PET-MAD, first guess at the structure, which DFT may not use (9 atoms): 14 s on 4 vCPUs (Intel Xeon).", "r²SCAN+rVV10 single point, 4 runs (9 atoms): from 13 s (3×3×3 k-mesh) to 45 s (135 k-points) on 4 vCPUs (Intel Xeon), summing to 2.1 min.", "r²SCAN+rVV10 relaxation (9 atoms, 36 k-points, 6 steps): 9 s on 16 vCPUs (AMD EPYC).", "r²SCAN+rVV10 relaxation (9 atoms, 3×3×3 k-mesh, 5 steps): 26 s on 4 vCPUs (Intel Xeon).", "r²SCAN+rVV10 single point with band energies (9 atoms, 32 k-points, bands at 85 k-points): 7 s on 16 vCPUs (AMD EPYC).", "r²SCAN+rVV10 single point with band energies, 2 runs (9 atoms, 32 k-points): 26 s (bands at 30 k-points) and 34 s (bands at 46 k-points) on 4 vCPUs (Intel Xeon).", "r²SCAN+rVV10+SOC single point with band energies, 2 runs (9 atoms, 3×3×3 k-mesh): 15 s (bands at 12 k-points) and 18 s (with a search for the band edges over many further k-points) on 16 vCPUs (Intel Xeon).", "Together these used 28 vCPU-minutes."]}}